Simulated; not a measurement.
{"formula": "CaMnF6", "space_group": "R-3", "property": "surface energy and band edges", "of": {"face": "(0 1 -1 2)", "termination": "F, with 2 F at 1.15 Å beneath it as cut"}, "method": {"name": "r²SCAN+U (U = 1.7 eV on Mn) on a slab, with HSE06 for the band edges that are marked so", "program": "dft", "known_error": "Magnets with a gap are untested, and on ten faces of other crystals ionisation energies were on average 0.8 eV too low in r²SCAN and 0.4 eV off in HSE06, and up to 1.7 and 1.1 too low. No slab in those tests had a U."}, "notes": ["The slab was started in the crystal's magnetic order, and no other was tried at the face.", "The band edges are the crystal's own, and leave out the face's states in the gap.", "The moments are sizes, for each element's outermost atoms, however deep those lie. Each is within a sphere whose radius is about 0.4 of its atom's shortest bond, so a change in that bond at the face changes the value by that alone.", "The cut breaks 6.9 Ca–F (2.26 Å) bonds per nm², for the two new faces together.", "With a U, the d or f electrons at a face may have several states, and no other was sought.", "The slab is bare and stoichiometric. A learned potential (PET-OMat) chose its cut and starting positions, from which r²SCAN+U relaxed it, with its middle held. A reconstruction may have been missed.", "The remaining notes are on the crystal's structure and ground state.", "In our tests on five chlorides and bromides, the gap in r²SCAN with a U was up to 1.5 eV too narrow. We have tested no fluoride, whose gap may be several eV too narrow.", "r²SCAN+U can choose the wrong magnetic order, or give one to a crystal that really has none."], "caution": "The crystal's structure or ground state is in some doubt; see the notes after the results.", "values": {"surface_energy_J_per_m2": 0.36, "ionisation_energy_eV": 9.83, "electron_affinity_eV": 5.94, "ionisation_energy_hse06_eV": 11.08, "electron_affinity_hse06_eV": 5.53, "gap_at_face_eV": 3.54, "filled_surface_states_above_valence_top_eV": 0.36, "tensile_surface_stress_averaged_over_directions_N_per_m": 0.2, "outer_atoms_move_out_from_slab_middle_A": {"F": 0.01}, "moment_within_spheres_of_topmost_atoms_μB": {"Mn": 2.43}, "their_moment_within_spheres_in_the_crystal_μB": {"Mn": 2.49}}, "structure": {"cell": {"a": 5.196, "c": 14.225}, "sites": [["Ca", "3a", 0, 0, 0], ["Mn", "3b", 0, 0, 0.5], ["F", "18f", 0.01, 0.2883, 0.5738]], "relaxed_in": "r²SCAN+U (U = 1.7 eV on Mn)", "starting_structure": "a calculated one from the Materials Project", "slab": {"atoms": 40, "thickness_A": 19.0, "surface_cell": {"a": 5.2, "b": 5.61, "gamma": 90.0}}}, "ground_state": {"method": "r²SCAN+U", "program": "dft", "energy_above_hull_meV_per_atom": 0, "magnetic_order": "ferromagnetic", "kind_of_order_is_decided_in_this_method": false}, "notes_on_the_results": {"notes": ["The remaining notes are on the crystal's structure and ground state.", "The magnetic order is undecided, since the lowest states are too close to rank with confidence.", "The gap depends on the order: in r²SCAN+U and on the same k-points, another state, with opposed spins and no net moment, has a gap that is 0.06 eV wider."]}, "run_times": {"this_property": ["The learned potential PET-OMat, first guess at the structure, which DFT may not use (8 atoms): 9 s on 4 vCPUs (AMD EPYC).", "The learned potential PET-OMat, screening and relaxations of candidate slabs, 3 runs (at most 96 atoms): from 73 s (1 face) to 8.7 min (14 faces) on 16 vCPUs (AMD EPYC), summing to 12 min.", "r²SCAN+U relaxation in a fixed cell (24 atoms, 12 k-points, spin-polarised, cell with vacuum, 6 steps): 82 s on 4 vCPUs (Intel Xeon 6975P-C).", "r²SCAN+U relaxation in a fixed cell, 2 runs (48 atoms, 8 k-points, spin-polarised, cell with vacuum): 87 s (10 steps) and 97 s (8 steps) on 16 vCPUs (AMD EPYC).", "r²SCAN+U single point, 6 runs (spin-polarised): from 10 s (8 atoms, 112 k-points) to 2.7 min (48 atoms, 12 k-points, cell with vacuum) on 4 vCPUs, summing to 6.8 min.", "r²SCAN+U relaxation in a fixed cell (40 atoms, 12 k-points, spin-polarised, cell with vacuum, 6 steps): 97 s on 16 vCPUs (Intel Xeon).", "r²SCAN+U single point, 2 runs (spin-polarised, cell with vacuum): 20 s (24 atoms, 9 k-points) and 81 s (40 atoms, 16 k-points) on 16 vCPUs (Intel Xeon).", "r²SCAN+U single point with band energies (40 atoms, 16 k-points, bands at 38 k-points, spin-polarised, cell with vacuum): 2.1 min on 16 vCPUs (Intel Xeon).", "r²SCAN+U single point with band energies (8 atoms, 4×4×4 k-mesh, bands at 1 k-point, spin-polarised): 9 s on 4 vCPUs (Intel Xeon).", "HSE06 single point with band energies (8 atoms, 4×4×4 k-mesh, bands at 1 k-point, spin-polarised): 13 s on 16 vCPUs (AMD EPYC).", "HSE06 single point (24 atoms, 9 k-points, spin-polarised, cell with vacuum): 30 s on 16 vCPUs (AMD EPYC).", "Together these used 6.3 vCPU-hours.", "These runs were for 3 cuts of its faces together."]}}